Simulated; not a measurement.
{"formula": "CrPSe4", "space_group": "C2/m", "property": "Bader charges", "method": {"name": "r²SCAN+rVV10, with Bader's analysis of the density", "program": "our DFT code", "known_error": "In our tests on over 100 crystals, our DFT code's and VASP's mean charges of an element differed by 0.01 e in the median, and by about 0.3 e at most, in perchlorates, where our DFT code's match a calculation with all the electrons."}, "notes": ["Sites are numbered by element in the order of the structure's list, and are given only where an element's atoms differ by 0.05 e or more.", "A Bader charge is not an oxidation state: in a salt it's usually smaller, and in an alloy it also counts how the atoms share the space.", "Our own script averages the atoms' charges, and gives any maximum of the density on a bond between two like atoms of a non-metal or metalloid to those atoms.", "The remaining notes are on the crystal's structure and ground state.", "Without a U, the gap in r²SCAN+rVV10 of a compound with moments on an open d shell can be several times too narrow.", "r²SCAN+rVV10 can choose the wrong magnetic order, or give one to a crystal that really has none."], "structure": {"cell": {"a": 11.559, "b": 7.596, "c": 6.42, "beta": 91.39}, "sites": [["Cr", "4g", 0, 0.2457, 0], ["P", "4i", 0.2046, 0, 0.8396], ["Se", "4i", 0.1255, 0, 0.1568], ["Se", "4i", 0.3989, 0, 0.8004], ["Se", "8j", 0.1345, 0.2401, 0.6979]], "relaxed_in": "r²SCAN+rVV10", "starting_structure": "a calculated one, made by putting other elements into a structure from the Materials Project or the Crystallography Open Database and relaxing it with the learned potential PET-OMat"}, "values": {"mean_charges_e": {"Cr": 1.24, "P": 0.51, "Se": -0.44}, "charges_of_unlike_sites_e": {"Se1": -0.4, "Se2": -0.52, "Se3": -0.42}, "mean_basin_volumes_Å3": {"Cr": 10.8, "P": 14.7, "Se": 28.8}}, "ground_state": {"method": "r²SCAN+rVV10", "program": "our DFT code", "energy_above_hull_meV_per_atom": 0, "magnetic_order": "antiferromagnetic"}, "run_times": {"this_property": ["Our DFT code, r²SCAN+rVV10 single point with Bader charges (24 atoms, 98 k-points, spin-polarised): 42 s on 16 vCPUs (AMD EPYC)."]}}